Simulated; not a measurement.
{"material": "ScB₂ on SiGe(001)", "family": "metallic compounds on silicon and germanium", "design": {"semiconductor": "SiGe", "face": "(001)", "contact": "ScB2"}, "name": "ScB₂ on SiGe(001)", "semiconductor": "SiGe", "semiconductor_face": "(001)", "contact": "ScB2", "contact_structure": "relaxed from COD 1510831", "contact_space_group": "P6/mmm", "spin": "none, so any magnetic order is left out", "terminating_element": null, "segregated_element": null, "method": "Periodic cells of alternating semiconductor and contact, each with two interfaces and its own orientation of the contact, which takes the strain. The learned potential PET-MAD chose each cell's endings and arrangement. Our DFT code then relaxed all but the semiconductor's middle in r²SCAN (PAW, 480 eV). A barrier joins r²SCAN's Fermi level to the bulk's HSE06 band edges through the electrostatic potential in that middle, with spin–orbit coupling in the valence edge. It and the interface energy are means of the cell's two interfaces. The interface energy is against the bulk semiconductor and the strained contact, whose strain energy is the learned potential's, at the chemical potentials given, which are in the middle of any range that is left free, and against the pure element for any added atoms. That with no reservoir has each cell at the potentials that favour it least, of those that the two crystals allow. A relaxation has settled once its forces are under 0.12 eV/Å and the next step promises under 0.03 eV, or once they are under 0.35 eV/Å and two steps have gained under 0.03 eV.", "check_against_measurements": {"summary": "This method failed its comparison with measurements on such contacts. Against published barriers of 12 compound contacts on Si and Ge, half of them sputtered nitrides and most with one reading, it was 0.30 eV off (root mean square). The difference between two contacts was 0.36 eV off, which is worse than the 0.26 eV of predicting none, and had the right sign in only 7 of 18 pairs that differ by 0.2 eV or more. Three of the nitrides, including the worst miss, had an amorphous layer at the interface, which the calculation lacks, but it fails without them too. SiGe and interface energies are unchecked. So these values are this method's, and aren't known to be a real contact's.", "properties": {}}, "notes": ["every interface is clean and at 0 K; the search lets the outer 3 to 4 Å of each crystal mix, which for a reactive metal can take up most or all of the contact, as that may be only 11 Å thick", "the search is short and can miss the lowest arrangement, and the barriers have no image lowering or band bending", "the k-mesh is shifted to leave out the zone's centre, so states at a band's very edge aren't sampled; a negative barrier means that the Fermi level lies in the band, and its size is rough", "VASP supplied the band edges' small steps from the k-mesh to the true extrema, and the spin–orbit shift", "SiGe is an ordered crystal, which stands for the alloy with equal parts"], "caution": "Some of these results are doubtful; see the notes after them.", "electron_barrier_eV": 0.37, "hole_barrier_eV": 0.66, "hse06_band_gap_eV": 1.03, "interface_energy_J_per_m2": 1.29, "interface_energy_with_no_reservoir_J_per_m2": 2.74, "values_are": "means over the cells", "cells_without_a_result": 0, "barrier_standard_error_eV": 0.13, "barrier_standard_error_is": "from the difference between a cell's two interfaces", "chemical_potentials_against_the_elements_eV": {"Si": 0.01, "Ge": 0.01, "Sc": -1.38, "B": -0.68}, "cells": [{"contact_face": "(0001)", "contact_strains_percent": [1.9, -2.0], "area_angstrom2": 76.9, "formula": "B72Ge40Sc46Si37", "electron_barrier_eV": 0.41, "hole_barrier_eV": 0.62, "interface_energy_J_per_m2": 1.44, "rough_electron_barriers_at_the_semiconductors_upper_and_lower_faces_from_the_field_in_its_middle_eV": [0.27, 0.55], "depth_of_the_deepest_atom_whose_bonding_differs_from_the_bulks_angstrom": 4.2, "k_mesh": [6, 2, 1], "largest_force_eV_per_angstrom": 0.097, "relaxation_settled": true, "thickest_mixed_layer_angstrom": 1.0, "contact_atoms": 118, "contact_atoms_over_3.6_angstrom_from_the_semiconductors": 99, "structure_from_the_learned_potential": {"lattice_angstrom": [[3.921, 3.921, 0.0], [-11.762, 7.841, 0.0], [3.68, 0.442, 38.15]], "species": ["B", "B", "B", "B", "B", "B", "B", "B", "B", "B", "B", "B", "B", "B", "B", "B", "B", "B", "Sc", "Sc", "Sc", "Sc", "Sc", "Sc", "Sc", "Sc", "Sc", "Ge", "Ge", "Ge", "Ge", "Ge", "Si", "Si", "Si", "Si", "Si", "Ge", "Ge", "Ge", "Ge", "Ge", "Si", "Si", "Si", "Si", "Si", "Ge", "Ge", "Ge", "Ge", "Ge", "Si", "Si", "Si", "Si", "Si", "Ge", "Ge", "Ge", "Ge", "Ge", "Si", "Si", "Si", "Si", "Si", "Ge", "Ge", "Ge", "Ge", "Ge", "Si", "Si", "Si", "Si", "Si", "Ge", "Ge", "Ge", "Ge", "Ge", "Si", "Si", "Si", "Si", "Si", "Ge", "Ge", "Ge", "Ge", "Ge", "Si", "Si", "Si", "Si", "Si", "Sc", "Ge", "Ge", "Ge", "Ge", "Ge", "Si", "Si", "Sc", "Sc", "Sc", "Sc", "Sc", "Sc", "Sc", "Sc", "Sc", "B", "B", "B", "B", "B", "B", "B", "B", "B", "B", "B", "B", "B", "B", "B", "B", "B", "B", "Sc", "Sc", "Sc", "Sc", "Sc", "Sc", "Sc", "Sc", "Sc", "B", "B", "B", "B", "B", "B", "B", "B", "B", "B", "B", "B", "B", "B", "B", "B", "B", "B", "Sc", "Sc", "Sc", "Sc", "Sc", "Sc", "Sc", "Sc", "Sc", "B", "B", "B", "B", "B", "B", "B", "B", "B", "B", "B", "B", "B", "B", "B", "B", "B", "B", "Sc", "Sc", "Sc", "Sc", "Sc", "Sc", "Sc", "Sc", "Sc"], "cartesian_positions_angstrom": [[0.215, 2.378, -14.294], [-8.057, 9.394, -14.294], [-7.201, 5.866, -14.278], [-0.641, 5.905, -14.278], [1.089, 5.456, -14.271], [-8.931, 6.315, -14.269], [-3.703, 5.027, -14.262], [-4.139, 6.744, -14.263], [-9.376, 8.077, -14.259], [-6.306, 8.945, -14.258], [1.533, 3.695, -14.262], [-1.536, 2.826, -14.258], [-5.868, 7.19, -14.25], [-1.975, 4.582, -14.249], [3.266, 3.263, -14.257], [0.653, 0.667, -14.258], [-2.839, 8.057, -14.238], [-5.004, 3.713, -14.236], [-7.635, 7.661, -12.643], [-0.207, 4.117, -12.644], [-6.734, 10.692, -12.556], [-1.106, 1.086, -12.556], [-3.283, 3.318, -12.523], [-4.559, 8.46, -12.522], [-2.343, 6.307, -12.515], [-5.5, 5.47, -12.517], [1.96, 1.969, -12.479], [-3.919, 5.884, -10.413], [-7.874, 9.304, -10.408], [0.034, 2.478, -10.405], [-7.812, 6.303, -10.353], [-0.026, 5.479, -10.353], [-5.888, 9.777, -9.075], [-1.949, 1.994, -9.073], [1.961, 1.966, -9.038], [-1.976, 5.871, -9.022], [-5.864, 5.9, -9.022], [-9.866, 7.828, -7.654], [2.027, 3.942, -7.653], [-1.96, 7.846, -7.641], [-5.836, 7.85, -7.618], [-2.003, 3.92, -7.618], [0.0, 0.001, -6.217], [-3.902, 7.845, -6.231], [-7.855, 7.842, -6.28], [0.014, 3.922, -6.28], [-3.939, 3.919, -6.231], [0.0, 1.96, -4.852], [-7.841, 5.881, -4.852], [-7.841, 9.802, -4.852], [0.0, 5.881, -4.852], [-3.921, 5.881, -4.852], [-5.881, 9.802, -3.465], [-1.96, 5.881, -3.465], [-5.881, 5.881, -3.465], [1.96, 1.96, -3.465], [-1.96, 1.96, -3.465], [-9.802, 7.841, -2.079], [-5.881, 3.921, -2.079], [-5.881, 7.841, -2.079], [1.96, 3.921, -2.079], [-1.96, 3.921, -2.079], [-3.921, 7.841, -0.693], [0.0, 3.921, -0.693], [-3.921, 3.921, -0.693], [-7.841, 7.841, -0.693], [0.0, 0.0, -0.693], [-7.841, 5.881, 0.693], [0.0, 5.881, 0.693], [-3.921, 5.881, 0.693], [-7.841, 9.802, 0.693], [0.0, 1.96, 0.693], [-1.96, 5.881, 2.079], [1.96, 1.96, 2.079], [-1.96, 1.96, 2.079], [-5.881, 5.881, 2.079], [-5.881, 9.802, 2.079], [-5.881, 3.921, 3.465], [1.96, 3.921, 3.465], [-1.96, 3.921, 3.465], [-5.881, 7.841, 3.465], [-9.802, 7.841, 3.465], [0.0, 3.921, 4.852], [-7.841, 7.841, 4.852], [0.0, 0.0, 4.852], [-3.921, 3.921, 4.852], [-3.921, 7.841, 4.852], [0.065, 5.895, 6.27], [-7.884, 9.813, 6.256], [0.006, 1.969, 6.224], [-3.855, 5.837, 6.213], [-7.904, 5.889, 6.246], [-5.88, 5.681, 7.589], [1.902, 2.035, 7.682], [-5.948, 10.076, 7.719], [-1.846, 1.979, 7.768], [-1.869, 5.769, 7.814], [-3.879, 3.902, 8.407], [1.75, 3.952, 9.107], [-10.61, 8.099, 9.144], [-2.58, 7.739, 9.171], [-1.139, 3.861, 9.265], [-6.538, 8.592, 9.436], [-4.901, 6.721, 9.407], [-8.393, 6.966, 9.511], [-9.118, 9.333, 11.414], [-1.804, 5.877, 11.386], [0.416, 3.696, 11.536], [-2.652, 2.833, 11.487], [-4.856, 4.964, 11.516], [-4.011, 8.157, 11.52], [-0.473, 0.651, 11.477], [-6.107, 10.313, 11.604], [-6.916, 7.19, 11.648], [-3.074, 4.577, 13.189], [-0.045, 5.448, 13.188], [0.856, 1.958, 13.2], [-0.905, 2.396, 13.192], [-3.508, 6.318, 13.206], [-4.4, 3.248, 13.207], [1.715, 5.01, 13.201], [-1.352, 4.141, 13.203], [-7.879, 10.683, 13.218], [2.165, 3.268, 13.21], [-2.214, 7.607, 13.219], [-10.466, 8.1, 13.236], [-6.558, 5.429, 13.254], [-7.433, 8.954, 13.267], [-8.731, 7.658, 13.28], [-5.674, 8.515, 13.288], [-5.218, 6.761, 13.28], [-8.294, 5.901, 13.3], [-0.464, 0.669, 15.006], [-9.176, 9.388, 15.026], [-2.643, 2.837, 14.994], [0.406, 3.712, 14.996], [-4.811, 5.007, 15.015], [-1.769, 5.882, 15.0], [-6.988, 7.202, 15.045], [-3.936, 8.062, 15.038], [-6.124, 10.259, 15.042], [-7.868, 10.684, 16.786], [-8.737, 7.634, 16.794], [1.715, 5.016, 16.772], [0.843, 1.97, 16.778], [-4.38, 3.268, 16.775], [-1.332, 4.142, 16.772], [-6.555, 5.448, 16.791], [-3.507, 6.316, 16.785], [-5.685, 8.502, 16.796], [-10.479, 8.075, 16.787], [-7.427, 8.945, 16.794], [-0.895, 2.407, 16.772], [2.153, 3.282, 16.779], [-3.07, 4.58, 16.775], [-0.023, 5.453, 16.77], [-5.245, 6.758, 16.793], [-2.195, 7.628, 16.785], [-8.296, 5.892, 16.797], [-0.463, 0.669, 18.558], [-9.175, 9.382, 18.561], [-2.638, 2.842, 18.555], [0.409, 3.716, 18.555], [-4.812, 5.017, 18.561], [-1.764, 5.889, 18.557], [-6.992, 7.199, 18.565], [-3.941, 8.068, 18.564], [-6.123, 10.252, 18.565], [-7.867, 10.682, 20.33], [-8.736, 7.632, 20.332], [1.716, 5.018, 20.332], [0.845, 1.97, 20.331], [-4.379, 3.272, 20.332], [-1.332, 4.145, 20.333], [-6.557, 5.452, 20.334], [-3.507, 6.322, 20.334], [-5.686, 8.502, 20.334], [-10.477, 8.073, 20.332], [-7.427, 8.943, 20.332], [-0.894, 2.409, 20.331], [2.156, 3.281, 20.331], [-3.069, 4.584, 20.334], [-0.021, 5.458, 20.331], [-5.246, 6.763, 20.334], [-2.197, 7.633, 20.335], [-8.296, 5.893, 20.332], [-0.462, 0.668, 22.101], [-9.174, 9.378, 22.099], [-2.637, 2.847, 22.109], [0.41, 3.72, 22.103], [-4.814, 5.019, 22.103], [-1.765, 5.892, 22.109], [-6.992, 7.204, 22.102], [-3.942, 8.072, 22.102], [-6.123, 10.252, 22.098]]}, "structure_relaxed_in_r2scan": {"lattice_angstrom": [[3.921, 3.921, 0.0], [-11.762, 7.841, 0.0], [3.678, 0.436, 38.108]], "species": ["B", "B", "B", "B", "B", "B", "B", "B", "B", "B", "B", "B", "B", "B", "B", "B", "B", "B", "Sc", "Sc", "Sc", "Sc", "Sc", "Sc", "Sc", "Sc", "Sc", "Ge", "Ge", "Ge", "Ge", "Ge", "Si", "Si", "Si", "Si", "Si", "Ge", "Ge", "Ge", "Ge", "Ge", "Si", "Si", "Si", "Si", "Si", "Ge", "Ge", "Ge", "Ge", "Ge", "Si", "Si", "Si", "Si", "Si", "Ge", "Ge", "Ge", "Ge", "Ge", "Si", "Si", "Si", "Si", "Si", "Ge", "Ge", "Ge", "Ge", "Ge", "Si", "Si", "Si", "Si", "Si", "Ge", "Ge", "Ge", "Ge", "Ge", "Si", "Si", "Si", "Si", "Si", "Ge", "Ge", "Ge", "Ge", "Ge", "Si", "Si", "Si", "Si", "Si", "Sc", "Ge", "Ge", "Ge", "Ge", "Ge", "Si", "Si", "Sc", "Sc", "Sc", "Sc", "Sc", "Sc", "Sc", "Sc", "Sc", "B", "B", "B", "B", "B", "B", "B", "B", "B", "B", "B", "B", "B", "B", "B", "B", "B", "B", "Sc", "Sc", "Sc", "Sc", "Sc", "Sc", "Sc", "Sc", "Sc", "B", "B", "B", "B", "B", "B", "B", "B", "B", "B", "B", "B", "B", "B", "B", "B", "B", "B", "Sc", "Sc", "Sc", "Sc", "Sc", "Sc", "Sc", "Sc", "Sc", "B", "B", "B", "B", "B", "B", "B", "B", "B", "B", "B", "B", "B", "B", "B", "B", "B", "B", "Sc", "Sc", "Sc", "Sc", "Sc", "Sc", "Sc", "Sc", "Sc"], "cartesian_positions_angstrom": [[0.214, 2.385, -14.281], [-8.058, 9.392, -14.282], [-7.198, 5.874, -14.273], [-0.647, 5.903, -14.273], [1.086, 5.455, -14.256], [-8.931, 6.323, -14.256], [-3.704, 5.024, -14.26], [-4.142, 6.753, -14.262], [-9.379, 8.071, -14.252], [-6.314, 8.945, -14.25], [1.535, 3.705, -14.252], [-1.53, 2.833, -14.25], [-5.869, 7.194, -14.249], [-1.975, 4.583, -14.249], [3.265, 3.273, -14.254], [0.652, 0.663, -14.254], [-2.836, 8.064, -14.244], [-5.009, 3.713, -14.246], [-7.631, 7.652, -12.673], [-0.212, 4.126, -12.674], [-6.748, 10.684, -12.571], [-1.098, 1.094, -12.569], [-3.284, 3.301, -12.556], [-4.561, 8.477, -12.558], [-2.372, 6.323, -12.572], [-5.472, 5.454, -12.57], [1.959, 1.968, -12.521], [-3.922, 5.886, -10.419], [-7.87, 9.244, -10.387], [0.026, 2.54, -10.386], [-7.829, 6.331, -10.339], [-0.014, 5.442, -10.337], [-5.906, 9.779, -9.039], [-1.936, 1.991, -9.038], [1.958, 1.966, -9.042], [-1.987, 5.869, -9.013], [-5.859, 5.9, -9.014], [-9.871, 7.84, -7.645], [2.029, 3.93, -7.644], [-1.962, 7.844, -7.642], [-5.841, 7.845, -7.609], [-2.003, 3.924, -7.608], [-0.0, 0.0, -6.203], [-3.898, 7.841, -6.225], [-7.856, 7.842, -6.275], [0.013, 3.92, -6.274], [-3.946, 3.921, -6.225], [0.0, 1.96, -4.852], [-7.841, 5.881, -4.852], [-7.841, 9.802, -4.852], [0.0, 5.881, -4.852], [-3.921, 5.881, -4.852], [-5.881, 9.802, -3.465], [-1.96, 5.881, -3.465], [-5.881, 5.881, -3.465], [1.96, 1.96, -3.465], [-1.96, 1.96, -3.465], [-9.802, 7.841, -2.079], [-5.881, 3.921, -2.079], [-5.881, 7.841, -2.079], [1.96, 3.921, -2.079], [-1.96, 3.921, -2.079], [-3.921, 7.841, -0.693], [0.0, 3.921, -0.693], [-3.921, 3.921, -0.693], [-7.841, 7.841, -0.693], [0.0, 0.0, -0.693], [-7.841, 5.881, 0.693], [0.0, 5.881, 0.693], [-3.921, 5.881, 0.693], [-7.841, 9.802, 0.693], [0.0, 1.96, 0.693], [-1.96, 5.881, 2.079], [1.96, 1.96, 2.079], [-1.96, 1.96, 2.079], [-5.881, 5.881, 2.079], [-5.881, 9.802, 2.079], [-5.881, 3.921, 3.465], [1.96, 3.921, 3.465], [-1.96, 3.921, 3.465], [-5.881, 7.841, 3.465], [-9.802, 7.841, 3.465], [0.0, 3.921, 4.852], [-7.841, 7.841, 4.852], [0.0, 0.0, 4.852], [-3.921, 3.921, 4.852], [-3.921, 7.841, 4.852], [0.06, 5.901, 6.27], [-7.884, 9.817, 6.259], [0.02, 1.973, 6.251], [-3.848, 5.834, 6.216], [-7.904, 5.889, 6.252], [-5.88, 5.702, 7.584], [1.923, 2.022, 7.719], [-5.947, 10.076, 7.721], [-1.86, 2.004, 7.779], [-1.864, 5.802, 7.819], [-3.856, 3.944, 8.46], [1.706, 3.968, 9.123], [-10.633, 8.094, 9.185], [-2.58, 7.795, 9.18], [-1.088, 3.906, 9.274], [-6.559, 8.597, 9.448], [-4.879, 6.719, 9.419], [-8.401, 6.914, 9.505], [-9.124, 9.311, 11.42], [-1.815, 5.871, 11.411], [0.408, 3.691, 11.553], [-2.644, 2.828, 11.477], [-4.855, 4.964, 11.542], [-4.016, 8.147, 11.539], [-0.461, 0.644, 11.502], [-6.106, 10.29, 11.638], [-6.934, 7.195, 11.663], [-3.076, 4.58, 13.181], [-0.039, 5.45, 13.174], [0.851, 1.96, 13.191], [-0.897, 2.4, 13.179], [-3.517, 6.318, 13.202], [-4.404, 3.246, 13.193], [1.705, 5.006, 13.183], [-1.35, 4.139, 13.187], [-7.885, 10.672, 13.208], [2.155, 3.265, 13.204], [-2.217, 7.61, 13.21], [-10.471, 8.09, 13.233], [-6.568, 5.433, 13.248], [-7.433, 8.95, 13.266], [-8.736, 7.645, 13.269], [-5.688, 8.508, 13.291], [-5.229, 6.761, 13.271], [-8.295, 5.9, 13.29], [-0.469, 0.665, 14.997], [-9.18, 9.384, 15.017], [-2.649, 2.831, 14.986], [0.403, 3.707, 14.989], [-4.816, 5.003, 15.015], [-1.769, 5.878, 14.994], [-6.991, 7.194, 15.043], [-3.942, 8.062, 15.031], [-6.128, 10.253, 15.039], [-7.875, 10.681, 16.771], [-8.744, 7.632, 16.78], [1.709, 5.013, 16.761], [0.836, 1.967, 16.764], [-4.387, 3.265, 16.76], [-1.339, 4.139, 16.76], [-6.562, 5.446, 16.78], [-3.512, 6.315, 16.767], [-5.692, 8.5, 16.786], [-10.482, 8.075, 16.777], [-7.43, 8.945, 16.781], [-0.897, 2.406, 16.755], [2.151, 3.28, 16.765], [-3.07, 4.58, 16.76], [-0.025, 5.452, 16.755], [-5.247, 6.759, 16.777], [-2.199, 7.628, 16.771], [-8.299, 5.892, 16.784], [-0.466, 0.664, 18.533], [-9.179, 9.377, 18.54], [-2.641, 2.837, 18.529], [0.407, 3.712, 18.533], [-4.816, 5.013, 18.538], [-1.768, 5.885, 18.535], [-6.995, 7.195, 18.543], [-3.944, 8.065, 18.543], [-6.128, 10.248, 18.542], [-7.872, 10.678, 20.301], [-8.743, 7.629, 20.307], [1.711, 5.015, 20.306], [0.839, 1.966, 20.306], [-4.385, 3.27, 20.3], [-1.337, 4.142, 20.308], [-6.563, 5.45, 20.311], [-3.514, 6.319, 20.302], [-5.693, 8.5, 20.31], [-10.479, 8.071, 20.309], [-7.43, 8.943, 20.307], [-0.895, 2.408, 20.3], [2.154, 3.28, 20.31], [-3.073, 4.584, 20.308], [-0.023, 5.458, 20.3], [-5.249, 6.763, 20.308], [-2.199, 7.633, 20.309], [-8.299, 5.894, 20.302], [-0.464, 0.661, 22.054], [-9.179, 9.371, 22.06], [-2.637, 2.842, 22.06], [0.411, 3.715, 22.058], [-4.819, 5.014, 22.06], [-1.772, 5.886, 22.059], [-6.993, 7.2, 22.061], [-3.944, 8.068, 22.055], [-6.126, 10.246, 22.058]]}}, {"contact_face": "(0001)", "contact_strains_percent": [5.9, 1.9], "area_angstrom2": 46.1, "formula": "B40Ge27Sc26Si24", "electron_barrier_eV": 0.34, "hole_barrier_eV": 0.7, "interface_energy_J_per_m2": 1.14, "rough_electron_barriers_at_the_semiconductors_upper_and_lower_faces_from_the_field_in_its_middle_eV": [0.55, 0.13], "depth_of_the_deepest_atom_whose_bonding_differs_from_the_bulks_angstrom": 4.2, "k_mesh": [6, 4, 1], "largest_force_eV_per_angstrom": 0.091, "relaxation_settled": true, "thickest_mixed_layer_angstrom": 0.9, "contact_atoms": 66, "contact_atoms_over_3.6_angstrom_from_the_semiconductors": 55, "structure_from_the_learned_potential": {"lattice_angstrom": [[3.921, 3.921, 0.0], [-7.841, 3.921, 0.0], [-3.952, -0.004, 40.453]], "species": ["B", "B", "B", "B", "B", "B", "B", "B", "B", "B", "Sc", "Sc", "Sc", "Sc", "Sc", "Ge", "Ge", "Ge", "Sc", "Si", "Si", "Si", "Ge", "Ge", "Ge", "Si", "Si", "Si", "Ge", "Ge", "Ge", "Si", "Si", "Si", "Ge", "Ge", "Ge", "Si", "Si", "Si", "Ge", "Ge", "Ge", "Si", "Si", "Si", "Ge", "Ge", "Ge", "Si", "Si", "Si", "Ge", "Ge", "Ge", "Si", "Si", "Si", "Ge", "Ge", "Ge", "Si", "Si", "Si", "Ge", "Ge", "Ge", "Sc", "Sc", "Sc", "Sc", "Sc", "B", "B", "B", "B", "B", "B", "B", "B", "B", "B", "Sc", "Sc", "Sc", "Sc", "Sc", "B", "B", "B", "B", "B", "B", "B", "B", "B", "B", "Sc", "Sc", "Sc", "Sc", "Sc", "B", "B", "B", "B", "B", "B", "B", "B", "B", "B", "Sc", "Sc", "Sc", "Sc", "Sc"], "cartesian_positions_angstrom": [[-2.982, 1.712, -14.323], [0.167, 2.475, -14.317], [-0.912, 6.154, -14.313], [-1.701, 2.992, -14.307], [-4.052, 5.37, -14.3], [-2.217, 4.859, -14.297], [1.456, 3.769, -14.288], [-4.559, 7.193, -14.276], [-7.18, 4.588, -14.277], [-5.337, 4.082, -14.268], [-0.381, 4.32, -12.715], [-3.514, 3.516, -12.632], [-1.168, 1.204, -12.623], [-2.723, 6.682, -12.624], [-5.871, 5.896, -12.496], [-0.016, 2.751, -10.512], [-3.905, 5.25, -10.506], [0.021, 5.66, -10.387], [0.021, 0.053, -9.62], [1.975, 1.999, -9.178], [-1.939, 2.04, -9.089], [-1.981, 5.812, -9.098], [-5.862, 3.925, -7.65], [1.976, 3.95, -7.623], [-1.978, 3.932, -7.612], [-3.919, 3.924, -6.241], [0.017, 0.001, -6.237], [-0.01, 3.921, -6.254], [-3.921, 5.881, -4.852], [0.0, 1.96, -4.852], [-3.921, 1.96, -4.852], [-1.96, 1.96, -3.465], [-1.96, 5.881, -3.465], [1.96, 1.96, -3.465], [-1.96, 3.921, -2.079], [-5.881, 3.921, -2.079], [1.96, 3.921, -2.079], [0.0, 0.0, -0.693], [0.0, 3.921, -0.693], [-3.921, 3.921, -0.693], [0.0, 1.96, 0.693], [-3.921, 1.96, 0.693], [-3.921, 5.881, 0.693], [-1.96, 5.881, 2.079], [1.96, 1.96, 2.079], [-1.96, 1.96, 2.079], [-5.881, 3.921, 3.465], [1.96, 3.921, 3.465], [-1.96, 3.921, 3.465], [0.0, 3.921, 4.852], [-3.921, 3.921, 4.852], [0.0, 0.0, 4.852], [-3.908, 1.966, 6.247], [-3.921, 5.88, 6.235], [-0.013, 1.952, 6.246], [-5.886, 5.849, 7.618], [-1.958, 5.906, 7.62], [-1.962, 1.954, 7.672], [-1.943, 3.973, 9.008], [1.939, 3.854, 9.013], [-5.881, 3.918, 9.05], [-3.887, 3.931, 10.42], [3.885, 3.897, 10.421], [-0.006, 3.909, 10.453], [-3.418, 1.986, 11.751], [-0.522, 1.912, 11.757], [-3.896, 5.873, 11.817], [-3.575, 7.501, 13.898], [-4.312, 4.26, 13.9], [-1.236, 5.114, 13.903], [1.194, 2.73, 13.904], [-1.98, 1.96, 14.044], [-5.655, 2.987, 15.57], [-6.149, 4.853, 15.571], [-2.526, 3.798, 15.585], [2.485, 4.043, 15.587], [-0.649, 3.285, 15.6], [0.61, 4.556, 15.602], [-4.851, 6.135, 15.605], [-3.033, 5.625, 15.607], [-3.828, 2.48, 15.621], [-0.133, 1.44, 15.624], [-4.336, 4.314, 17.373], [-1.201, 5.099, 17.379], [1.162, 2.745, 17.379], [-3.545, 7.45, 17.373], [-1.98, 1.962, 17.38], [-3.802, 2.49, 19.122], [-0.665, 3.274, 19.121], [-6.153, 4.841, 19.12], [-3.02, 5.627, 19.123], [2.472, 4.058, 19.12], [-2.51, 3.785, 19.121], [0.628, 4.569, 19.122], [-4.859, 6.137, 19.124], [-5.646, 3.002, 19.121], [-0.156, 1.432, 19.122], [-4.331, 4.315, 20.881], [-1.195, 5.099, 20.881], [1.158, 2.747, 20.881], [-3.547, 7.452, 20.881], [-1.979, 1.963, 20.881], [-3.8, 2.489, 22.636], [-0.664, 3.273, 22.637], [-6.155, 4.845, 22.638], [-3.016, 5.627, 22.638], [2.47, 4.06, 22.638], [-2.507, 3.784, 22.638], [0.63, 4.57, 22.638], [-4.862, 6.139, 22.639], [-5.644, 3.001, 22.638], [-0.156, 1.435, 22.637], [-4.331, 4.313, 24.378], [-1.19, 5.094, 24.384], [1.155, 2.754, 24.39], [-3.55, 7.456, 24.38], [-1.976, 1.962, 24.391]]}, "structure_relaxed_in_r2scan": {"lattice_angstrom": [[3.921, 3.921, 0.0], [-7.841, 3.921, 0.0], [-3.943, -0.002, 40.355]], "species": ["B", "B", "B", "B", "B", "B", "B", "B", "B", "B", "Sc", "Sc", "Sc", "Sc", "Sc", "Ge", "Ge", "Ge", "Sc", "Si", "Si", "Si", "Ge", "Ge", "Ge", "Si", "Si", "Si", "Ge", "Ge", "Ge", "Si", "Si", "Si", "Ge", "Ge", "Ge", "Si", "Si", "Si", "Ge", "Ge", "Ge", "Si", "Si", "Si", "Ge", "Ge", "Ge", "Si", "Si", "Si", "Ge", "Ge", "Ge", "Si", "Si", "Si", "Ge", "Ge", "Ge", "Si", "Si", "Si", "Ge", "Ge", "Ge", "Sc", "Sc", "Sc", "Sc", "Sc", "B", "B", "B", "B", "B", "B", "B", "B", "B", "B", "Sc", "Sc", "Sc", "Sc", "Sc", "B", "B", "B", "B", "B", "B", "B", "B", "B", "B", "Sc", "Sc", "Sc", "Sc", "Sc", "B", "B", "B", "B", "B", "B", "B", "B", "B", "B", "Sc", "Sc", "Sc", "Sc", "Sc"], "cartesian_positions_angstrom": [[-2.99, 1.701, -14.26], [0.149, 2.464, -14.256], [-0.922, 6.156, -14.252], [-1.703, 2.98, -14.238], [-4.051, 5.378, -14.236], [-2.232, 4.869, -14.227], [1.453, 3.77, -14.22], [-4.565, 7.192, -14.215], [-7.188, 4.583, -14.214], [-5.351, 4.078, -14.208], [-0.395, 4.304, -12.704], [-3.517, 3.516, -12.619], [-1.194, 1.192, -12.547], [-2.717, 6.691, -12.546], [-5.88, 5.885, -12.486], [0.006, 2.793, -10.517], [-3.932, 5.205, -10.486], [0.024, 5.638, -10.402], [0.034, 0.045, -9.582], [1.968, 2.005, -9.196], [-1.931, 2.023, -9.11], [-1.982, 5.844, -9.118], [-5.862, 3.939, -7.632], [1.974, 3.942, -7.614], [-1.97, 3.939, -7.656], [-3.905, 3.924, -6.247], [0.016, 0.001, -6.225], [-0.014, 3.921, -6.257], [-3.921, 5.881, -4.852], [0.0, 1.96, -4.852], [-3.921, 1.96, -4.852], [-1.96, 1.96, -3.465], [-1.96, 5.881, -3.465], [1.96, 1.96, -3.465], [-1.96, 3.921, -2.079], [-5.881, 3.921, -2.079], [1.96, 3.921, -2.079], [0.0, 0.0, -0.693], [0.0, 3.921, -0.693], [-3.921, 3.921, -0.693], [0.0, 1.96, 0.693], [-3.921, 1.96, 0.693], [-3.921, 5.881, 0.693], [-1.96, 5.881, 2.079], [1.96, 1.96, 2.079], [-1.96, 1.96, 2.079], [-5.881, 3.921, 3.465], [1.96, 3.921, 3.465], [-1.96, 3.921, 3.465], [0.0, 3.921, 4.852], [-3.921, 3.921, 4.852], [0.0, 0.0, 4.852], [-3.909, 1.968, 6.243], [-3.922, 5.88, 6.23], [-0.015, 1.951, 6.242], [-5.884, 5.843, 7.608], [-1.96, 5.913, 7.61], [-1.962, 1.956, 7.663], [-1.95, 3.977, 8.999], [1.942, 3.855, 9.0], [-5.886, 3.918, 9.052], [-3.888, 3.945, 10.417], [3.878, 3.886, 10.419], [-0.006, 3.913, 10.428], [-3.38, 1.986, 11.743], [-0.561, 1.92, 11.747], [-3.923, 5.875, 11.825], [-3.561, 7.476, 13.963], [-4.313, 4.292, 13.968], [-1.222, 5.123, 13.941], [1.189, 2.724, 13.94], [-1.977, 1.964, 14.089], [-5.646, 2.991, 15.59], [-6.151, 4.855, 15.59], [-2.516, 3.806, 15.59], [2.483, 4.041, 15.589], [-0.648, 3.282, 15.603], [0.616, 4.565, 15.605], [-4.847, 6.14, 15.623], [-3.027, 5.627, 15.623], [-3.828, 2.481, 15.634], [-0.126, 1.444, 15.633], [-4.334, 4.314, 17.388], [-1.199, 5.097, 17.392], [1.164, 2.748, 17.391], [-3.543, 7.453, 17.389], [-1.977, 1.963, 17.397], [-3.802, 2.492, 19.123], [-0.665, 3.276, 19.115], [-6.154, 4.844, 19.117], [-3.02, 5.629, 19.123], [2.473, 4.06, 19.116], [-2.508, 3.785, 19.114], [0.63, 4.57, 19.116], [-4.856, 6.137, 19.123], [-5.644, 3.001, 19.117], [-0.153, 1.433, 19.122], [-4.332, 4.315, 20.869], [-1.195, 5.098, 20.867], [1.158, 2.746, 20.867], [-3.545, 7.451, 20.868], [-1.977, 1.963, 20.868], [-3.8, 2.488, 22.616], [-0.664, 3.275, 22.617], [-6.154, 4.846, 22.621], [-3.018, 5.629, 22.615], [2.47, 4.063, 22.617], [-2.506, 3.783, 22.616], [0.63, 4.569, 22.618], [-4.86, 6.138, 22.617], [-5.646, 2.999, 22.619], [-0.156, 1.436, 22.617], [-4.331, 4.312, 24.336], [-1.191, 5.09, 24.344], [1.159, 2.754, 24.349], [-3.55, 7.454, 24.341], [-1.978, 1.963, 24.349]]}}], "notes_on_the_results": {"notes": ["at electron barriers under 0.13 eV the Fermi level is inside r²SCAN's own conduction band, whose electrons may hold the barrier up", "the search could add or remove atoms at the chemical potentials given, as if from a reservoir, and the interface energy includes what that gained; had the two crystals been their only source, with pure elements left over, the same cells would give 2.74 J/m², or less if those elements reacted in turn"]}, "run_times": ["structure search with the learned potential PET-MAD, 5 runs (117 to 237 atoms): 592 to 1,541 s each on 16 vCPUs (AMD EPYC).", "r²SCAN relaxation in our DFT code, 2 runs (117 to 195 atoms): 98 to 524 s each on 16 vCPUs (AMD EPYC, Intel Xeon).", "r²SCAN single point in our DFT code (195 atoms): 940 s on 16 vCPUs (AMD EPYC).", "r²SCAN single point in our DFT code (117 atoms): 141 s on 16 vCPUs (AMD EPYC)."]}